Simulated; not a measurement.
{"formula": "Li6Ho(BO3)3", "space_group": "P2_1/c", "property": "point defect", "of": {"defect": "N on O's site", "site": ["O", "4e", 0.3526, 0.6854, 0.1648]}, "method": {"name": "DD-RSH-CAM supercell at one k-point, with the atoms held where r²SCAN left them after a search in PBEsol, and corrected for its size", "program": "VASP 6.6.1, with our DFT code for the band gap and the permittivities, and pydefect 0.10.1 for the correction", "known_error": "Four deep acceptors' levels were 0.4 to 1.2 eV deeper than measured."}, "notes": ["Only the nearest neighbours are listed, so longer bonds may be left out.", "The remaining notes are on the crystal's structure and ground state.", "Ho is calculated as trivalent, with its 4f electrons held in the core, so their moment and levels are left out. Its PAW file is pslibrary's, regenerated with an added f projector that was set by agreement with VASP.", "The gap in r²SCAN is usually too narrow, but the 4f levels that are left out, above all Pr's and Tb's, can really lie inside a wide gap, and make the real one narrower still."], "caution": "Some of these results are doubtful; see the notes after them.", "values": {"host_band_gap_eV": 9.13, "stable_charges": [1, 0, -1], "transition_levels": [{"charges": "+1/0", "above_valence_band_eV": 2.24, "below_conduction_band_eV": 6.89}, {"charges": "0/-1", "above_valence_band_eV": 4.32, "below_conduction_band_eV": 4.8}]}, "structure": {"cell": {"a": 7.144, "b": 16.285, "c": 6.611, "beta": 105.28}, "sites": [["Li", "4e", 0.0459, 0.03, 0.1705], ["Li", "4e", 0.0609, 0.7049, 0.0457], ["Li", "4e", 0.1936, 0.5347, 0.0557], ["Li", "4e", 0.2154, 0.2058, 0.8657], ["Li", "4e", 0.3643, 0.0531, 0.9166], ["Li", "4e", 0.4291, 0.0037, 0.3236], ["Ho", "4e", 0.4194, 0.6903, 0.8475], ["B", "4e", 0.0599, 0.6155, 0.6892], ["B", "4e", 0.2147, 0.1213, 0.5001], ["B", "4e", 0.4145, 0.6354, 0.3381], ["O", "4e", 0.0363, 0.0884, 0.4141], ["O", "4e", 0.0782, 0.6987, 0.7292], ["O", "4e", 0.1076, 0.0788, 0.9241], ["O", "4e", 0.2237, 0.5685, 0.7711], ["O", "4e", 0.2409, 0.2032, 0.5581], ["O", "4e", 0.3526, 0.6854, 0.1648], ["O", "4e", 0.3818, 0.0744, 0.5401], ["O", "4e", 0.4104, 0.5525, 0.3238], ["O", "4e", 0.491, 0.674, 0.5289]], "relaxed_in": "r²SCAN", "starting_structure": "a measured one from the Crystallography Open Database"}, "ground_state": {"method": "r²SCAN", "program": "our DFT code", "energy_above_hull_meV_per_atom": 2, "magnetic_order_without_4f_moments": "none"}, "notes_on_the_results": {"notes": ["Charges from +1 to −1 were calculated, in a supercell of 228 atoms whose images lie 10.9 Å apart. There, at one mean-value k-point, away from Γ, VASP relaxed eleven defect structures with PBEsol, and then, with r²SCAN, the best at each charge that the defect held. A relaxation stops, often at its first step in the second functional, once it is predicted to gain under 4 meV more in the first or 8 meV in the second, and that gain is counted. One that runs out of steps may have up to 50 meV left. The size correction (after Kumagai and Oba) uses a static permittivity of 6.9 to 9.0 by axis. Of three sites it is on the one that is lowest at a charge of −1, by 0.40 and 0.40 eV in PBEsol. Its other charges were started only there, and on another site its levels may differ. Of the nine sites that O has, only three were calculated.", "VASP then ran DD-RSH-CAM on three of the defect's structures and on the perfect cell, with the atoms held. Those are the states that were stable in r²SCAN or might become so, and the hybrid hasn't tested any other charge. The valence-band top is the perfect cell's highest level, moved by r²SCAN's step from its k-point to the true top, and the gap of 9.1 eV is DD-RSH-CAM's by our DFT code. The 4f electrons of Ho are held in the core, so any band edge, level or trapping that they would bring is left out. DD-RSH-CAM's share of exact exchange falls from 100% at short range to 38% at long range, which is the inverse of the crystal's electronic permittivity, and is half way between at 0.3 Å.", "As the Fermi level rises through the gap, the defect's charge goes from +1 to 0, then −1. (+1/0) lies 2.24 eV above the valence-band top and 6.89 eV below the conduction-band bottom. (0/−1) lies 4.32 eV above the valence-band top and 4.80 eV below the conduction-band bottom.", "Counting from the valence-band top, the study from r²SCAN's energies, in HSE06's gap of 6.6 eV, has (+1/0) at 0.67 eV; (0/−1) at 2.48 eV. That puts (+1/0) 5.92 eV and (0/−1) 4.10 eV below HSE06's conduction-band bottom.", "At a charge of −1, it has 1 B at 1.41 Å, 2 Li at 2.03 to 2.19 Å and 1 Ho at 2.20 Å, where O had 1 B at 1.38 Å, 1 Li at 2.05 Å and 1 Ho at 2.27 Å. At a charge of 0, with one unpaired electron and 69% of the atoms' spin on one N, it has 1 B at 1.42 Å and 1 Li at 2.07 Å, where O had 1 B at 1.38 Å and 1 Li at 2.05 Å. At a charge of +1, it has 1 B at 1.39 Å and 1 Li at 2.17 Å, where O had 1 B at 1.38 Å and 1 Li at 2.05 Å, and lies 0.3 Å off the site.", "At a charge of +1, DD-RSH-CAM leaves a force of 1.2 eV/Å, net of any in the perfect cell, on an atom, so that state might gain up to some tenths of an eV by relaxing.", "In the study in r²SCAN, the last hole at a charge of +1 is bound hardly more deeply, if at all, than one that traps itself in the perfect crystal, which gains 0.93 eV with its self-interaction avoided. So it may belong or pass to the host, and that charge may not be stable. In our tests on nine oxides of Zn, Cd or main-group metals, DD-RSH-CAM's gap was always wider than the measured one, by 0.7 eV on average. So this gap may be too wide, and levels may lie nearer one edge or both than is given."]}, "run_times": {"this_property": ["Our DFT code, r²SCAN DFPT permittivity and Born charges with their ground state (76 atoms, 16 k-points): 12 min on 16 vCPUs (Intel Xeon).", "Our DFT code, RPA@r²SCAN dielectric matrix at one q-point with its ground state (76 atoms, 2 k-points, 3,095 empty bands, 100 eV screening cutoff): 4.1 min on 16 vCPUs (AMD EPYC).", "Our DFT code, DD-RSH-CAM single point (76 atoms, 10 k-points): 4.3 min on 32 vCPUs (Intel Xeon).", "Our DFT code, r²SCAN single point (76 atoms, 16 k-points): 13 s on 16 vCPUs (AMD EPYC).", "Our DFT code, HSE06 single point (76 atoms, 10 k-points): 3.0 min on 32 vCPUs (AMD EPYC).", "Our DFT code, r²SCAN single point with band energies (76 atoms, 24 k-points, bands at 4 k-points): 19 s on 16 vCPUs (AMD EPYC).", "Our DFT code, r²SCAN DFPT Γ-point phonons, permittivity and Born charges with their ground state (76 atoms, 16 k-points): 1.8 h on 16 vCPUs (AMD EPYC).", "pydefect, finite-size charge corrections, 12 runs: 3 to 5 s each on 4 vCPUs (AMD EPYC), summing to 47 s.", "Its runs, timed or not, include those on the perfect crystal, and the semilocal search for the defect's structures."]}}